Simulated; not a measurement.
{"formula": "UFe4P12", "space_group": "Im-3", "property": "core-level shift in X-ray photoemission", "of": {"line": "Fe 2p", "reference": "LaFePO, in space group 129"}, "method": {"name": "r²SCAN without spin–orbit coupling, with a core electron taken out of one atom in a supercell of 102 atoms, and the valence electrons relaxed (ΔSCF). Our own script subtracts the reference crystal's result", "program": "VASP 6.6.1, with our DFT code and pydefect 0.10.1 for a charged supercell's images", "known_error": "Our only tests on magnets were ten lines of Fe, Co, Ni, NiO, Co₃Sn₂S₂, CuBi₂O₄ and VN (to which r²SCAN gives moments), of which divalent Cu's lay 1.5 eV below the measured one, and the others from 0.7 below to 0.4 above, while in ionic oxides without moments most lines were about 1 eV too high."}, "notes": ["The spins were started in the crystal's ferromagnetic order. The reference, LaFePO, is calculated with no moments allowed, so any shift includes what the moments themselves do.", "The hole leaves the supercell charged. The screening part includes a correction of +0.09 eV for its periodic images, with the electrons' permittivity of 21.0 to 21.3 that our DFT code gives in PBEsol+U.", "Counted from the valence band's top, as the known error's measurements of such crystals are too, a shift tells as much of that top as of the atom's charge. Counted from the Fermi level, as most spectra are, the line would lie higher by up to that top's real distance from the conduction band. The top is r²SCAN's, whose error differs between kinds of state, so a small shift between two crystals with unlike tops may be the functional's.", "The f states of U are treated as ordinary bands, without spin–orbit coupling or a correction for their correlation. If they lie at the valence band's top, the energy, which is counted from there, is less sure than usual.", "A positive shift is a higher binding energy than the reference's. The initial-state part is from the level's depth in the ground state, and the screening part is positive where the hole is screened less well than in the reference. Satellites, vibrations and surfaces are left out.", "The level's depth is from the crystal's own cell, and the screening part from two runs of the supercell with the same settings, with the hole and without. There the hole's atom is a species of its own, and the others may have softer PAW files.", "The reference was calculated at its structure as relaxed in r²SCAN.", "The remaining notes are on the crystal's structure and ground state.", "A partly filled 5f shell has several states in r²SCAN, and a calculation can end in one that is up to 0.1 eV per atom above the lowest, with another gap and another ranking of the magnetic orders.", "The ground state's moments on uranium are the spins alone, without the orbital moments that spin–orbit coupling brings. The real moments on uranium, and their order, may be quite different, or they may vanish.", "r²SCAN can choose the wrong magnetic order, or give one to a crystal that really has none."], "caution": "Some of these results are doubtful; see the notes after them.", "values": {"binding_energy_shift_eV": null, "counted_from": "the valence band's top", "reference_counted_from": "the Fermi level"}, "structure": {"cell": {"a": 7.746}, "sites": [["U", "2a", 0, 0, 0], ["Fe", "8c", 0.25, 0.25, 0.25], ["P", "24g", 0, 0.1511, 0.35]], "relaxed_in": "r²SCAN", "starting_structure": "a calculated one from the Materials Project"}, "ground_state": {"method": "r²SCAN", "program": "our DFT code", "energy_above_hull_meV_per_atom": 0, "magnetic_order": "ferromagnetic", "kind_of_order_is_decided_in_this_method": false}, "notes_on_the_results": {"notes": ["Without any hole, VASP's electrons ended with other moments or a much narrower gap, and so not in the crystal's own state. These numbers are that other state's, and aren't counted as this crystal's values.", "These are the figures that aren't counted. Fe: 706.74 eV, which is 0.06 lower than in LaFePO: −0.06 from the level's depth in the ground state, and −0.01 from the screening of the hole.", "The remaining notes are on the crystal's structure and ground state.", "In r²SCAN, a gap as narrow as this crystal's is often half the real one, or less."]}, "run_times": {"this_property": ["Our DFT code, PBEsol+U DFPT permittivity and Born charges with their ground state (34 atoms, 96 k-points, 768-point k-mesh for the field's response in a reduced basis, spin-polarised): 42 min on 32 vCPUs (Intel Xeon).", "pydefect, image-charge correction: 2 s on 4 vCPUs (Intel Xeon).", "Its runs, timed or not, include those on its reference."]}}